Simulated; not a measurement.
{"formula": "AuGe2S2", "space_group": "C2/m", "property": "Bader charges", "method": {"name": "r²SCAN+rVV10, with Bader's analysis of the density", "program": "our DFT code", "known_error": "In our tests on over 100 crystals, our DFT code's and VASP's mean charges of an element differed by 0.01 e in the median, and by about 0.3 e at most, in perchlorates, where our DFT code's match a calculation with all the electrons."}, "notes": ["Sites are numbered by element in the order of the structure's list, and are given only where an element's atoms differ by 0.05 e or more.", "A Bader charge is not an oxidation state: in a salt it's usually smaller, and in an alloy it also counts how the atoms share the space.", "Our own script averages the atoms' charges, and gives any maximum of the density on a bond between two like atoms of a non-metal or metalloid to those atoms.", "Electrons between the atoms, as in an electride, count as an atom's unless the density has a maximum there.", "The values leave out spin–orbit coupling."], "values": {"mean_charges_e": {"Au": -0.37, "Ge": 0.91, "S": -0.73}, "charges_of_unlike_sites_e": {"Ge1": 1.04, "Ge2": 0.77}, "mean_basin_volumes_Å3": {"Au": 22.5, "Ge": 14.8, "S": 26.5}}, "structure": {"cell": {"a": 21.173, "b": 3.397, "c": 5.98, "beta": 102.07}, "sites": [["Au", "4i", 0.2251, 0, 0.3044], ["Ge", "4i", 0.1172, 0, 0.4096], ["Ge", "4i", 0.3133, 0, 0.0701], ["S", "4i", 0.1097, 0, 0.7981], ["S", "4i", 0.4491, 0, 0.7237]], "relaxed_in": "r²SCAN+rVV10", "starting_structure": "a calculated one from the Alexandria database"}, "ground_state": {"method": "r²SCAN+rVV10", "program": "our DFT code", "energy_above_hull_meV_per_atom": 54, "magnetic_order": "none"}, "run_times": {"this_property": ["Our DFT code, r²SCAN+rVV10 single point with Bader charges (10 atoms, 480 k-points): 18 s on 16 vCPUs (AMD EPYC)."]}}